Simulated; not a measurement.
{"formula": "Ba4SrIn2", "space_group": "R-3m", "property": "magnetic moments under pressure", "method": {"name": "r²SCAN, from cells of slightly less and more volume with the shape and atoms relaxed, at 0 K", "program": "dft", "known_error": "In our tests of r²SCAN on three strongly magnetic metals, the net moment's fall with pressure was within 12% of the measured one in two of them, but three times too small in YFe₂, and in 29 crystals whose d ln m/d ln V was 1 or more, another meta-GGA found no magnetic order in half, and typically differed by a factor of two in the rest."}, "caution": "The crystal's structure or ground state is in some doubt; see the notes after the results.", "structure": {"cell": {"a": 6.079, "c": 29.639}, "sites": [["Ba", "6c", 0, 0, 0.1351], ["Ba", "6c", 0, 0, 0.3937], ["Sr", "3a", 0, 0, 0], ["In", "6c", 0, 0, 0.2627]], "relaxed_in": "r²SCAN", "starting_structure": "a calculated one from the Alexandria database"}, "values": {"log_moment_slope_with_log_volume": 0.25, "hydrostatic_bulk_modulus_GPa": 16.9}, "ground_state": {"method": "r²SCAN", "program": "dft", "energy_above_hull_meV_per_atom": 44, "magnetic_order": "ferromagnetic", "kind_of_order_is_decided_in_this_method": false}, "notes_on_the_results": {"notes": ["With 2% less and more volume (steps of 0.02 in ln V), and the shape and atoms relaxed, in the same magnetic order, the pressure changes by +0.35 and −0.33 GPa, which is a bulk modulus of 16.9 GPa. Each 1% of volume changes a by 0.31% and c by 0.37%.", "The integral of the spin density's size, which is 0.15 μB per atom, changes by −0.47% when squeezed and by +0.53% when stretched, so d ln m/d ln V is 0.25. The net moment changes by +0.016 and −0.019 μB per formula unit.", "The remaining notes are on the crystal's structure and ground state.", "The magnetic order is undecided, since a rougher run with opposed spins, which are slight within the atomic spheres, ended near or below parallel spins and wasn't followed up. DFT often gives a metal weak moments that the real one lacks, so this one's may not be real."]}, "run_times": {"this_property": ["r²SCAN relaxation in a fixed cell, 5 runs (7 atoms, 256 k-points, spin-polarised): from 9 s (1 step) to 51 s (3 steps) on 16 vCPUs, summing to 1.8 min."]}}